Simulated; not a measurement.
{"formula": "TiPO4", "space_group": "Cmcm", "property": "quasiparticle band gap", "method": {"name": "G₀W₀ from r²SCAN, without phonons or spin–orbit coupling, but for the values that name the coupling", "program": "VASP 6.6.1", "known_error": "In our tests on 16 magnetic insulators of 3d metals, G₀W₀ from r²SCAN missed the measured gap, mostly an optical one, by 0.35 eV on average and by 1.1 at worst, and was usually too narrow."}, "notes": ["The d orbitals of Ti are filled as in the ground state, but neither r²SCAN nor G₀W₀ has a U.", "Whether the gap is direct is judged in the zone of the magnetic cell, which is twice as large as the crystal's primitive cell and folds its bands.", "Excitations within a partly filled d shell can absorb light far below this gap.", "VASP gives the quasiparticle levels, in the ground state's magnetic order, and our own scripts extrapolate them in k-points and basis and interpolate them between k-points.", "The remaining notes are on the crystal's structure and ground state.", "r²SCAN+U can choose the wrong magnetic order, or give one to a crystal that really has none.", "A U can give moments to a compound with one d electron that really has none, as it does the metal SrVO₃, and VO₂, whose ions really pair."], "values": {"band_gap_eV": 2.64, "gap_type": "indirect, but nearly direct", "least_direct_gap_eV": 2.71, "numerical_error_eV": 0.19, "band_gap_with_spin_orbit_eV": 2.64, "band_gap_in_r²SCAN_eV": 1.08, "quasiparticle_weight_at_valence_top": 0.7, "quasiparticle_weight_at_conduction_bottom": 0.71}, "structure": {"cell": {"a": 5.305, "b": 7.932, "c": 6.434}, "sites": [["Ti", "4a", 0, 0, 0], ["P", "4c", 0, 0.3496, 0.25], ["O", "8f", 0, 0.2423, 0.0541], ["O", "8g", 0.2411, 0.4617, 0.25]], "relaxed_in": "r²SCAN+U (U = 1.4 eV on Ti)", "starting_structure": "a measured one from the Crystallography Open Database"}, "ground_state": {"method": "r²SCAN+U", "program": "our DFT code", "energy_above_hull_meV_per_atom": 0, "band_gap_eV": 2.18, "magnetic_order": "antiferromagnetic"}, "notes_on_the_results": {"notes": ["By their charge within the atoms' spheres, the states at the top are 78% Ti d, and those at the bottom 76% Ti d. In these runs r²SCAN's own gap is 1.08 eV. The electrons' permittivity ε∞, in the RPA on r²SCAN's orbitals, is 3.6 on the finest mesh. The quasiparticles' weights Z are 0.70 at the top and 0.71 at the bottom.", "Convergence: meshes of 8 and 12 k-points, with the screening and the empty bands cut off at 100 eV, put the two edge states 2.97 eV apart. Extrapolating the mesh changes that by −0.02 eV, and extrapolating the basis by −0.31 eV. These steps are numerical, and only their sum is G₀W₀'s gap. The basis's effect was found on a coarse mesh, in the chemical cell with parallel spins, with cutoffs of up to 390 eV, and carried to these states by a fit on their orbitals. The gap's numerical error is about ±0.19 eV, mostly from the basis.", "With spin–orbit coupling and the spins along c, the gap is 2.64 eV. The shifts are those of like states in PBEsol+U, at the edges' k-points and others near them in energy. They are found in a fixed potential, so any reordering of the d orbitals is left out. Self-consistent r²SCAN+U was tried first, but didn't finish, or didn't reach this state or find its like levels."]}, "run_times": {"this_property": ["Our DFT code, r²SCAN+U single point with band energies (24 atoms, 144 k-points, bands at 4 k-points, spin-polarised): 17 s on 16 vCPUs (AMD EPYC)."]}}